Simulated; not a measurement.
{"formula": "AgAuZn5", "space_group": "Imma", "property": "orbital make-up of the electronic states", "method": {"name": "r²SCAN, with Löwdin's projections of the states", "program": "our DFT code", "known_error": "In our tests on 61 crystals, our DFT code and VASP agreed within 0.05 eV on a centre and 1 point on a share nine times in ten, but another choice of orbitals often changes a share by 10 to 60% of itself, and typically moves a centre by 0.1 eV, or by 0.3 for an early metal's d and 0.7 for a metal's p."}, "notes": ["Our DFT code projects the states on free atoms' orbitals, made orthogonal by Löwdin's method, and our own script averages over energy, so counts and shares are approximate.", "A shell's centre is the mean energy of the middle 80% of its filled states, over all its element's atoms, and its marks are the means around their 10% and 90% points. Its count includes its share of the bonds, so a formally empty shell has one too.", "In our tests against measurement (in arXiv:1505.05245 and arXiv:2007.11150), r²SCAN put the d states of Zn and Cd 1.6 to 3.2 eV too high.", "Energies are from the Fermi level, and states are counted down to −12 eV, or −17 for Zn 3d. A shell may have gaps between its marks, so its centre is a mean and needn't be a level. Weight in a distant band can pull a mark far out, and the centre too.", "Densities of states are of both spins, and are converged to about 5%, except beside narrow peaks and in dips. Those at the Fermi level are averaged over about 0.1 eV, so beside a steep edge they take in its tail.", "These states are calculated without spin–orbit coupling, which would split Au 5d."], "caution": "Some of these results are doubtful; see the notes after them.", "values": {"filled_shells": {"Ag 4d": {"electrons_per_atom": 9.9, "centre_eV": -5.19, "lower_mark_eV": -6.6, "upper_mark_eV": -4.1}, "Au 5d": {"electrons_per_atom": 9.8, "centre_eV": -5.5, "lower_mark_eV": -7.6, "upper_mark_eV": -4.1}, "Zn 3d": {"electrons_per_atom": 10.0, "centre_eV": -7.8, "lower_mark_eV": -8.4, "upper_mark_eV": -7.1}}, "states_at_the_fermi_level_per_eV_per_atom": 0.23, "mean_states_per_eV_per_atom_in_ranges_from_the_fermi_level": {"−1.5 to 0 eV": 0.27, "−0.3 to 0 eV": 0.23, "0 to 0.3 eV": 0.21, "0 to 1.5 eV": 0.2}, "shares_at_the_fermi_level_percent": {"Au 5d": 3, "Ag 4d": 2, "Zn 3d": 1, "the rest": 94}, "states_at_the_fermi_level_per_eV_per_atom_of_its_element": {"Ag 4d": 0.03, "Au 5d": 0.044, "Zn 3d": 0.004}}, "structure": {"cell": {"a": 8.073, "b": 8.215, "c": 6.743}, "sites": [["Ag", "4e", 0, 0.25, 0.3123], ["Au", "4a", 0, 0, 0], ["Zn", "4e", 0, 0.25, 0.7], ["Zn", "8g", 0.25, 0.0073, 0.25], ["Zn", "8i", 0.2183, 0.25, 0.987]], "relaxed_in": "r²SCAN", "starting_structure": "a calculated one from the Alexandria database"}, "ground_state": {"method": "r²SCAN", "program": "our DFT code", "energy_above_hull_meV_per_atom": 37, "magnetic_order": "none"}, "notes_on_the_results": {"notes": ["Within 1.5 eV of the Fermi level the density of states, per eV and atom and averaged over about 0.1 eV, is highest (0.32) at −1.00 eV. Within 1.5 eV of the Fermi level it is lowest (0.18) at +1.10 eV.", "The rest of the states lies in shells that aren't named, such as most elements' outer s, or in no orbital, as between the atoms. At the Fermi level it is so large that the named shells are a poor description. Most metals' empty p shells aren't projected on, so their neighbours' counts and shares take in part of that weight."]}, "run_times": {"this_property": ["Our DFT code, r²SCAN single point with density of states (14 atoms, 7×7×7 k-mesh, 13×13×13 k-mesh for the density of states): 45 s on 16 vCPUs (AMD EPYC)."]}}